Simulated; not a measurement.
{"formula": "Ho7PtI12", "space_group": "R-3", "property": "phonon spectrum", "method": {"name": "harmonic phonons by finite displacements in r²SCAN+rVV10", "program": "Our DFT code for the forces and phonopy 4.13 for the interpolation, with our own scripts for the force constants and sums", "known_error": "In our tests of r²SCAN, 11 of 136 crystals with a measured structure had an imaginary mode, and in 7 crystals whose lowest mode was at 20i to 73i cm⁻¹, VASP's lay within 9 cm⁻¹ of it."}, "notes": ["The force constants are from frozen waves at 8 distinct wavevectors, on a superlattice that is at least 19 Å across.", "Its magnetic state has less symmetry than its space group, as has any distortion that comes with it, which can split modes, and where it makes two kinds of one named point, the softer is listed.", "The band gap in r²SCAN+rVV10 is too small for Born charges, so the LO–TO splitting is left out near Γ, and the top of each band of modes may be too low. So may the highest frequency, and any gap between the bands may be too wide or not be real.", "The zone's boundary is listed only where a wave doubles the cell.", "The dispersion's lines are in the reciprocal axes of the conventional cell, and run from Γ up to the wave that doubles the primitive cell. A point with * is interpolated, which is least sure for the lowest branches, and can make a real mode imaginary. The moments make some equivalent directions unlike. Each line is only one of those, and its indices don't say which. Without the LO–TO splitting, its longitudinal modes may be too low at ζ = 0, and any interpolated point is less sure.", "A negative frequency is an imaginary one.", "Wavevectors q are in the reciprocal axes of the conventional cell. After ≡ comes the shortest equivalent one.", "Our tests of these vibrations against measurement had no crystal with a partly filled 4f shell in the core.", "The values leave out spin–orbit coupling.", "The remaining notes are on the crystal's structure and ground state.", "Ho is calculated as trivalent, with its 4f electrons held in the core, so their moment and levels are left out. Its PAW file is pslibrary's, regenerated with an added f projector that was set by agreement with VASP.", "The ground state's values with spin–orbit coupling are our DFT code's without it, plus the changes that VASP finds in r²SCAN, since our DFT code can't add it with our PAW files that hold 4f electrons in the core.", "r²SCAN+rVV10 can choose the wrong magnetic order, or give one to a crystal that really has none."], "caution": "Some of these results are doubtful; see the notes after them.", "values": {"has_imaginary_modes": true, "most_imaginary_frequency_cm-1": -37, "most_imaginary_at": "Γ", "highest_frequency_cm-1": 181, "optical_frequencies_at_gamma_cm-1": [-37, 40, 42, 42, 44, 44, 46, 46, 47, 49, 50, 50, 57, 58, 58, 63, 65, 65, 77, 77, 79, 79, 85, 86, 86, 86, 86, 92, 93, 93, 101, 102, 102, 105, 106, 106, 107, 107, 108, 110, 112, 112, 119, 119, 121, 122, 122, 126, 130, 132, 132, 141, 141, 154, 175, 175, 177], "frequencies_at_zone_boundary_cm-1": {"q = (0, 1/2, 1) ≡ (1/2, 1/2, 0)": [-35, 25, 29, 32, 36, 40, 40, 41, 42, 46, 46, 49, 51, 52, 53, 60, 61, 63, 64, 65, 66, 74, 75, 76, 78, 80, 83, 84, 84, 88, 91, 94, 95, 98, 100, 100, 100, 102, 102, 104, 105, 105, 111, 114, 114, 118, 120, 121, 124, 126, 129, 131, 132, 135, 142, 144, 155, 175, 177, 181], "q = (0, 0, 3/2) ≡ (0, 1, 1/2)": [-6, 30, 30, 31, 38, 41, 41, 47, 47, 47, 47, 47, 50, 56, 56, 57, 58, 62, 62, 69, 69, 76, 76, 77, 77, 77, 82, 82, 85, 85, 94, 94, 95, 95, 97, 97, 98, 100, 100, 101, 101, 108, 117, 118, 118, 118, 118, 119, 124, 124, 124, 129, 129, 133, 150, 150, 157, 177, 179, 179], "q = (1/2, 0, 1/2)": [3, 23, 25, 30, 31, 40, 40, 42, 43, 43, 46, 48, 51, 52, 53, 56, 59, 59, 61, 66, 69, 77, 78, 78, 80, 82, 83, 84, 86, 87, 93, 95, 96, 98, 98, 100, 101, 101, 104, 104, 104, 110, 114, 115, 117, 118, 120, 120, 124, 125, 125, 126, 129, 133, 144, 146, 154, 174, 176, 179]}, "dispersion_cm-1": {"(ζ, 0, 0)": {"ζ = 0": [-37, 0, 0, 0, 40, 42, 42, 44, 44, 46, 46, 47, 49, 50, 50, 57, 58, 58, 63, 65, 65, 77, 77, 79, 79, 85, 86, 86, 86, 87, 92, 93, 93, 101, 102, 102, 105, 106, 106, 107, 107, 109, 110, 112, 112, 119, 119, 121, 122, 122, 126, 130, 132, 132, 141, 141, 154, 175, 175, 177], "ζ = 3/4*": [-35, 26, 28, 34, 36, 37, 39, 43, 44, 45, 47, 48, 50, 52, 53, 59, 62, 63, 64, 65, 65, 75, 75, 76, 78, 81, 81, 84, 88, 89, 91, 92, 95, 96, 99, 99, 100, 102, 102, 103, 104, 106, 113, 113, 114, 118, 119, 122, 125, 126, 128, 131, 133, 133, 143, 144, 155, 176, 178, 180], "ζ = 3/2": [-35, 25, 29, 32, 36, 40, 40, 41, 42, 46, 46, 49, 51, 52, 53, 60, 61, 63, 64, 65, 66, 74, 75, 76, 78, 80, 83, 84, 84, 88, 91, 94, 95, 98, 100, 100, 100, 102, 102, 104, 105, 105, 111, 114, 114, 118, 120, 121, 124, 126, 129, 131, 132, 135, 142, 144, 155, 175, 177, 181]}, "(ζ, ζ, 0)": {"ζ = 0": [-37, 0, 0, 0, 40, 42, 42, 44, 44, 46, 46, 47, 49, 50, 50, 57, 58, 58, 63, 65, 65, 77, 77, 79, 79, 85, 86, 86, 86, 87, 92, 93, 93, 101, 102, 102, 105, 106, 106, 107, 107, 109, 110, 112, 112, 119, 119, 121, 122, 122, 126, 130, 132, 132, 141, 141, 154, 175, 175, 177], "ζ = 1/3*": [-36, 20, 23, 34, 35, 39, 41, 41, 43, 45, 47, 48, 50, 51, 53, 59, 60, 63, 64, 64, 66, 74, 76, 77, 78, 80, 84, 85, 86, 90, 90, 93, 94, 96, 100, 101, 102, 103, 103, 104, 105, 106, 111, 114, 114, 117, 120, 121, 125, 125, 128, 130, 132, 134, 142, 144, 154, 175, 177, 180], "ζ = 1/2": [-35, 25, 29, 32, 36, 40, 40, 41, 42, 46, 46, 49, 51, 52, 53, 60, 61, 63, 64, 65, 66, 74, 75, 76, 78, 80, 83, 84, 84, 88, 91, 94, 95, 98, 100, 100, 100, 102, 102, 104, 105, 105, 111, 114, 114, 118, 120, 121, 124, 126, 129, 131, 132, 135, 142, 144, 155, 175, 177, 181]}, "(0, 0, ζ)": {"ζ = 0": [-37, 0, 0, 0, 40, 42, 42, 44, 44, 46, 46, 47, 49, 50, 50, 57, 58, 58, 63, 65, 65, 77, 77, 79, 79, 85, 86, 86, 86, 87, 92, 93, 93, 101, 102, 102, 105, 106, 106, 107, 107, 109, 110, 112, 112, 119, 119, 121, 122, 122, 126, 130, 132, 132, 141, 141, 154, 175, 175, 177], "ζ = 3/4*": [-23, 32, 32, 32, 34, 34, 35, 44, 44, 44, 46, 46, 51, 51, 53, 59, 60, 60, 63, 65, 65, 76, 77, 77, 81, 82, 82, 85, 87, 87, 92, 92, 92, 98, 98, 99, 100, 100, 103, 106, 107, 107, 112, 114, 114, 119, 119, 121, 126, 126, 129, 131, 131, 132, 144, 144, 154, 178, 178, 178], "ζ = 3/2": [-6, 30, 30, 31, 38, 41, 41, 47, 47, 47, 47, 47, 50, 56, 56, 57, 58, 62, 62, 69, 69, 76, 76, 77, 77, 77, 82, 82, 85, 85, 94, 94, 95, 95, 97, 97, 98, 100, 100, 101, 101, 108, 117, 118, 118, 118, 118, 119, 124, 124, 124, 129, 129, 133, 150, 150, 157, 177, 179, 179]}}, "density_of_states": {"bin_width_cm-1": 10, "percent_of_modes": [0, 1, 2, 6, 10, 8, 7, 7, 8, 10, 10, 9, 8, 3, 3, 2, 0, 5, 0], "percent_imaginary": 1.6}, "mean_frequency_cm-1": null, "zero_point_energy_meV_per_atom": null, "vibrational_entropy_J_per_K_mol_atoms": null, "isochoric_heat_capacity_J_per_K_mol_atoms": null}, "structure": {"cell": {"a": 15.391, "c": 10.447}, "sites": [["Ho", "3a", 0, 0, 0], ["Ho", "18f", 0.0446, 0.1593, 0.3516], ["Pt", "3b", 0, 0, 0.5], ["I", "18f", 0.0184, 0.5865, 0.161], ["I", "18f", 0.0524, 0.1858, 0.8417]], "relaxed_in": "r²SCAN+rVV10", "starting_structure": "a calculated one from the Materials Project"}, "ground_state": {"method": "r²SCAN+rVV10", "program": "our DFT code", "energy_above_hull_meV_per_atom": 7, "magnetic_order_without_4f_moments": "antiferromagnetic"}, "notes_on_the_results": {"notes": ["With so small a gap the electrons are smeared by 0.15 eV, as a metal's are, which can put some of them across it.", "There are imaginary modes at 5 of the 8 wavevectors that were calculated. The lowest calculated mode is 37i cm⁻¹ at Γ. It has 63% of its kinetic energy on Ho and 36% on I. Ho moves furthest. So the crystal would distort at 0 K, unless zero-point motion prevents it. Heat can make such a structure stable, which harmonic phonons can't show.", "The sums over the modes don't count as values, since they need every mode to be real. With every imaginary mode, which is 1.6% of all, taken as a real one of the same size, the sums over the zone give a mean frequency of 89 cm⁻¹, a zero-point energy of 16.6 meV per atom, and at 298 K an entropy of 49.2 and a heat capacity of 24.5 J/(K·mol of atoms). The lowest gap in the spectrum runs from 157 to 174 cm⁻¹.", "The forces are those of its calculated antiferromagnetic order at 0 K.", "The remaining notes are on the crystal's structure and ground state.", "The spins lie 9.5 Å or more apart and hardly couple, so they would be paramagnetic at all but the lowest temperatures.", "The ground state's band edges weren't searched for again with spin–orbit coupling, so its gap with that may be too wide.", "In r²SCAN+rVV10, a gap as narrow as this crystal's is often half the real one, or less."]}, "run_times": {"this_property": ["Our DFT code, r²SCAN+rVV10 single point, 188 runs (spin-polarised): from 1.7 min to 17 min (both of those: 40 atoms, 32 k-points) on 16 vCPUs, summing to 21 h.", "Our DFT code, r²SCAN+rVV10 single point, 103 runs (80 atoms, 16 k-points, spin-polarised): 2.0 to 9.1 min each on 32 vCPUs, summing to 6.7 h.", "phonopy, phonon spectrum and thermal properties from given force constants (20 atoms): 2 s on 4 vCPUs (AMD EPYC).", "phonopy, phonon density of states from given force constants (20 atoms): 2 s on 4 vCPUs (AMD EPYC).", "phonopy, phonon dispersion from given force constants (20 atoms): 2 s on 4 vCPUs (AMD EPYC).", "Together these used 545 vCPU-hours."]}}